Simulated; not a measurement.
{"material": "amorphous Co₄₇Fe₃₄B₁₉", "nominal_atomic_percent": {"B": 19.0, "Co": 47.0, "Fe": 34.0}, "how_its_cells_were_made": "The learned potential PET-OMat-S 1.0 cooled 4 melts of about 100 atoms (starting temperature 2400 to 2700 K) at 67 to 75 K/ps, with its pressure corrected to DFT's, to 45% of their starting temperature, and then to 300 K in a few ps. VASP, in r²SCAN at one k-point, with collinear spin from a ferromagnetic start, then relaxed each glass's atoms and volume at 0 K. So fast a quench leaves more disorder than a real glass has, and the composition may really crystallise or unmix.", "cell": "Number 4 of 4. One cell's values scatter about the glass's.", "atoms_in_the_cell": {"B": 19, "Co": 47, "Fe": 34}, "structure": {"method": "A learned potential's quench, relaxed in r²SCAN by VASP.", "cubic_cell_side_angstrom": 10.055, "positions_angstrom": {"B": [[0.17, 6.14, 4.8], [0.25, 6.24, 8.14], [4.79, 7.65, 5.15], [8.56, 7.76, 1.21], [7.07, 8.33, 8.7], [8.12, 8.78, 7.42], [1.93, 8.9, 2.83], [8.56, 1.81, 8.74], [0.3, 0.01, 5.83], [3.21, 6.91, 9.99], [6.05, 8.68, 2.29], [7.89, 7.36, 4.47], [8.18, 4.36, 6.52], [9.88, 3.7, 1.31], [7.19, 2.84, 3.51], [4.25, 2.84, 5.46], [0.93, 1.89, 3.39], [7.06, 4.9, 1.03], [4.09, 4.02, 9.21]], "Co": [[1.63, 2.93, 1.72], [2.46, 1.18, 0.11], [6.1, 4.02, 9.36], [3.93, 6.47, 6.51], [4.28, 4.76, 4.84], [1.87, 0.3, 4.27], [4.54, 5.96, 8.78], [9.5, 0.65, 4.13], [4.48, 9.12, 6.52], [2.65, 2.72, 4.16], [9.41, 6.63, 3.06], [0.43, 8.09, 1.58], [7.02, 8.87, 0.53], [1.22, 6.77, 9.89], [8.67, 9.96, 8.93], [2.62, 7.82, 8.18], [8.96, 7.6, 9.22], [2.79, 4.91, 0.34], [2.26, 5.37, 8.06], [3.34, 1.16, 2.35], [8.34, 9.02, 5.49], [2.19, 5.76, 4.33], [6.23, 6.23, 5.01], [4.64, 6.72, 3.28], [6.06, 4.69, 3.17], [6.41, 5.35, 7.21], [8.34, 3.43, 0.03], [8.38, 4.36, 2.5], [0.82, 2.17, 5.71], [3.03, 1.66, 6.6], [3.38, 0.08, 8.43], [8.96, 0.03, 1.17], [8.53, 5.13, 8.37], [0.1, 8.64, 7.31], [2.91, 8.09, 4.63], [4.49, 3.89, 7.23], [2.81, 8.83, 0.66], [0.59, 4.37, 9.59], [6.48, 3.0, 1.56], [5.0, 5.23, 1.12], [0.18, 4.87, 6.33], [5.53, 1.58, 6.41], [2.37, 4.04, 6.13], [1.05, 0.42, 1.92], [0.87, 0.96, 7.84], [6.21, 8.66, 4.26], [2.17, 9.45, 6.45]], "Fe": [[3.35, 4.43, 2.65], [4.09, 9.07, 2.84], [8.72, 2.87, 5.06], [4.81, 1.98, 8.75], [4.9, 8.29, 8.84], [8.29, 5.27, 4.63], [2.58, 6.99, 2.19], [7.07, 0.94, 4.72], [8.89, 2.04, 2.34], [0.97, 5.34, 1.85], [9.77, 3.11, 7.75], [4.93, 7.53, 1.03], [8.69, 6.78, 6.52], [6.38, 3.61, 5.42], [0.4, 8.3, 4.46], [0.49, 4.07, 3.83], [4.83, 0.15, 0.53], [7.06, 6.73, 2.35], [6.99, 1.37, 0.01], [0.86, 9.35, 9.55], [1.44, 6.94, 6.3], [0.16, 1.89, 10.05], [6.76, 6.46, 9.6], [5.06, 2.55, 3.54], [7.19, 2.84, 7.65], [8.67, 0.95, 6.73], [6.38, 0.72, 2.43], [6.38, 7.74, 6.8], [6.36, 0.09, 7.96], [8.97, 5.78, 0.66], [4.18, 2.79, 0.89], [8.24, 8.92, 3.0], [2.32, 2.92, 8.61], [4.23, 0.57, 4.69]]}}, "density": {"method": "The volume that VASP's r²SCAN gave after the learned potential's quench.", "known_error": "Against 31 measured amorphous metals it was 3% high on average, and its root-mean-square error in a change was 9%.", "g_per_cm3": 7.96}}